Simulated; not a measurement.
{"formula": "KUCl5", "space_group": "C2/c", "property": "band gap", "method": {"name": "HSE06, without phonons or spin–orbit coupling", "program": "dft", "known_error": "We have no test on such magnets, and in our tests on four magnetic dioxides of actinides HSE06 missed the measured gap by 0.3 eV on average."}, "notes": ["Spin–orbit coupling, which is left out, splits a partly filled f shell, and may change this gap markedly.", "Coordinates of k are in the reciprocal axes of the conventional cell.", "The remaining notes are on the crystal's structure and ground state.", "The ground state's moments on uranium are the spins alone, without the orbital moments that spin–orbit coupling brings. The real moments on uranium, and their order, may be quite different, or they may vanish.", "r²SCAN+U can choose the wrong magnetic order, or give one to a crystal that really has none."], "values": {"band_gap_eV": 3.37, "gap_type": "direct", "valence_top_at": "zone-boundary point k = (1, 0, 0)", "conduction_bottom_at": "zone-boundary point k = (1, 0, 0)", "least_direct_gap_eV": 3.37, "band_gap_with_spin_orbit_eV": null, "sizes_of_the_largest_moments_within_atomic_spheres_μB": {"U": 1.86}}, "structure": {"cell": {"a": 11.988, "b": 8.353, "c": 10.701, "beta": 113.47}, "sites": [["K", "4e", 0, 0.4679, 0.25], ["U", "4a", 0, 0, 0], ["Cl", "4e", 0, 0.0781, 0.25], ["Cl", "8f", 0.0763, 0.2919, 0.9994], ["Cl", "8f", 0.2192, 0.1026, 0.6213]], "relaxed_in": "r²SCAN+U (U = 1 eV on uranium)", "starting_structure": "a calculated one from the Alexandria database"}, "ground_state": {"method": "r²SCAN+U", "program": "dft", "energy_above_hull_meV_per_atom": 28, "band_gap_eV": 1.98, "band_gap_with_spin_orbit_eV": 1.84, "magnetic_order": "antiferromagnetic"}, "notes_on_the_results": {"notes": ["The conduction bands are as low at the zone-boundary point k = (0.5, 0.5, 0), to within 0.01 eV.", "HSE06 with spin–orbit coupling isn't set up here for magnets. The change that the coupling makes in r²SCAN+U would leave a gap of 3.23 eV, but what it does to this partly filled shell there needn't hold in HSE06."]}, "run_times": {"this_property": ["HSE06 single point with band energies, 2 runs (14 atoms, 18 k-points, spin-polarised): 21 min (bands at 5 k-points) and 31 min (bands at 8 k-points) on 16 vCPUs (Intel Xeon).", "PBEsol+U single point, 2 runs (14 atoms, 9 k-points, spin-polarised): 19 s to 3.2 min each on 4 vCPUs (Intel Xeon).", "PBEsol+U search for the lowest filling of the orbitals (14 atoms, 9 k-points, spin-polarised, light settings): 4.5 min on 4 vCPUs (Intel Xeon).", "Together these used 14 vCPU-hours."]}}